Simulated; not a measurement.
{"formula": "C14H16N2O8Zn", "space_group": "P-1", "property": "electric field gradients and quadrupole couplings", "method": {"name": "r²SCAN+rVV10", "program": "dft", "known_error": "In our tests on 74 crystals, 83 quadrupole couplings of various elements lay typically 10% from the measured ones, and within 25% four times in five, though small ones can be far off."}, "notes": ["The gradients are for atoms at rest. Vzz is the tensor's principal value of largest size. A coupling is the size of eQVzz/h, for the isotope's tabulated quadrupole moment Q (Stone, IAEA, INDC(NDS)-0833, 2021). A site's number counts its element's sites in the structure's order.", "Our tests had no ²H, and no ¹⁴N in a molecule. Where water or a CH₃, NH₃ or NH₄ group turns, a measured coupling is an average, and can be far smaller.", "The remaining notes are on the crystal's structure and ground state.", "The gap in r²SCAN+rVV10 is typically 20 to 30% too narrow, by our tests."], "caution": "Some of these results are doubtful; see the notes after them.", "values": {"sites": {"N": {"Vzz_1e21_V_per_m2": 4.4, "asymmetry": 0.2, "Vzz_axis": "towards a neighbouring O", "isotope": "14N", "quadrupole_coupling_size_MHz": 2.17, "highest_NQR_line_MHz": 1.74}, "H1": {"Vzz_1e21_V_per_m2": 2.81, "asymmetry": 0.03, "isotope": "2H", "quadrupole_coupling_size_MHz": 0.194, "highest_NQR_line_MHz": 0.147}, "H2": {"Vzz_1e21_V_per_m2": 2.71, "asymmetry": 0.03, "isotope": "2H", "quadrupole_coupling_size_MHz": 0.188, "highest_NQR_line_MHz": 0.142}, "H3": {"Vzz_1e21_V_per_m2": 2.77, "asymmetry": 0.09, "isotope": "2H", "quadrupole_coupling_size_MHz": 0.192, "highest_NQR_line_MHz": 0.148}, "H4": {"Vzz_1e21_V_per_m2": 2.72, "asymmetry": 0.09, "isotope": "2H", "quadrupole_coupling_size_MHz": 0.188, "highest_NQR_line_MHz": 0.145}, "H5": {"Vzz_1e21_V_per_m2": 2.84, "asymmetry": 0.12, "isotope": "2H", "quadrupole_coupling_size_MHz": 0.196, "highest_NQR_line_MHz": 0.153}, "H6": {"Vzz_1e21_V_per_m2": 2.72, "asymmetry": 0.08, "isotope": "2H", "quadrupole_coupling_size_MHz": 0.188, "highest_NQR_line_MHz": 0.145}, "H7": {"Vzz_1e21_V_per_m2": 3.35, "asymmetry": 0.11, "isotope": "2H", "quadrupole_coupling_size_MHz": 0.231, "highest_NQR_line_MHz": 0.18}, "H8": {"Vzz_1e21_V_per_m2": 2.53, "asymmetry": 0.11, "isotope": "2H", "quadrupole_coupling_size_MHz": 0.175, "highest_NQR_line_MHz": 0.136}, "Zn": {"Vzz_1e21_V_per_m2": 4.41, "asymmetry": 0.49, "isotope": "67Zn", "quadrupole_coupling_size_MHz": 13.0, "highest_NQR_line_MHz": 3.74}, "C1": {"Vzz_1e21_V_per_m2": 2.76, "asymmetry": 0.34}, "C2": {"Vzz_1e21_V_per_m2": 3.97, "asymmetry": 0.4}, "C3": {"Vzz_1e21_V_per_m2": 0.48, "asymmetry": 0.48}, "C4": {"Vzz_1e21_V_per_m2": -3.32, "asymmetry": 0.33}, "C5": {"Vzz_1e21_V_per_m2": 2.98, "asymmetry": 0.23}, "C6": {"Vzz_1e21_V_per_m2": 2.87, "asymmetry": 0.16}, "C7": {"Vzz_1e21_V_per_m2": -3.26, "asymmetry": 0.32}, "O1": {"Vzz_1e21_V_per_m2": -11.3, "asymmetry": 0.93, "isotope": "17O", "quadrupole_coupling_size_MHz": 6.96, "highest_NQR_line_MHz": 1.86}, "O2": {"Vzz_1e21_V_per_m2": 26.1, "asymmetry": 0.47, "isotope": "17O", "quadrupole_coupling_size_MHz": 16.1, "highest_NQR_line_MHz": 4.65}, "O3": {"Vzz_1e21_V_per_m2": -12.6, "asymmetry": 0.48, "isotope": "17O", "quadrupole_coupling_size_MHz": 7.82, "highest_NQR_line_MHz": 2.25}, "O4": {"Vzz_1e21_V_per_m2": -11.4, "asymmetry": 0.88, "isotope": "17O", "quadrupole_coupling_size_MHz": 7.03, "highest_NQR_line_MHz": 1.89}}}, "structure": {"cell": {"a": 5.315, "b": 7.014, "c": 9.787, "alpha": 88.05, "beta": 84.94, "gamma": 74.6}, "sites": [["N", "2i", 0.1411, 0.3222, 0.8315], ["H", "2i", 0.18, 0.8236, 0.4227], ["H", "2i", 0.2539, 0.0479, 0.4398], ["H", "2i", 0.2321, 0.5271, 0.098], ["H", "2i", 0.3473, 0.3842, 0.327], ["H", "2i", 0.3564, 0.794, 0.8485], ["H", "2i", 0.4363, 0.3058, 0.5163], ["H", "2i", 0.5134, 0.7945, 0.9825], ["H", "2i", 0.5146, 0.1797, 0.7547], ["Zn", "1a", 0, 0, 0], ["C", "2i", 0.0322, 0.4687, 0.57], ["C", "2i", 0.0403, 0.944, 0.6955], ["C", "2i", 0.09, 0.9816, 0.4351], ["C", "2i", 0.0959, 0.5539, 0.1883], ["C", "2i", 0.1528, 0.4797, 0.3169], ["C", "2i", 0.2803, 0.3504, 0.5972], ["C", "2i", 0.331, 0.2786, 0.7273], ["O", "2i", 0.1042, 1.0025, 0.1943], ["O", "2i", 0.1836, 0.2372, 0.9523], ["O", "2i", 0.2728, 0.8404, 0.6887], ["O", "2i", 0.3487, 0.782, 0.9503]], "relaxed_in": "r²SCAN+rVV10", "starting_structure": "a measured one from the Crystallography Open Database"}, "ground_state": {"method": "r²SCAN+rVV10", "program": "dft", "energy_above_hull_meV_per_atom": 235, "magnetic_order": "none"}, "notes_on_the_results": {"notes": ["By Löwdin's projections, N's p orbital along the axis of Vzz holds 1.02 electrons, and the two across it 1.27 each on average. These counts move charge from anions to cations, so they compare only between sites with like neighbours, and to about 0.03 electron. In our tests such counts followed large changes of a gradient, but not always those of about 10%.", "Where the asymmetry is near 1, Vzz's sign and axis say little.", "The remaining notes are on the crystal's structure and ground state.", "Its volume ends 6% smaller than in the measured structure from which it began. The calculation leaves out thermal and zero-point expansion."]}, "run_times": {"this_property": ["r²SCAN+rVV10 single point with electric field gradients (41 atoms, 126 k-points): 24 s on 16 vCPUs (AMD EPYC).", "r²SCAN+rVV10 single point (41 atoms, 126 k-points): 21 s on 16 vCPUs (AMD EPYC).", "Together these used 12 vCPU-minutes."]}}